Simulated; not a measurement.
{"series": "The ions of W(CO)ₙ(NH3), in the gas", "what_changes": "the number of CO ligands, n", "about": "These values are gathered from the members' own records, and the series may have further members that aren't given here. A pair of members is compared in the methods that have both. The methods disagree on it if two put it in opposite orders, each by more than any stated margin, and it's otherwise too close to tell if one is within that margin. Signs are counted likewise. A percentage is null where the mean size is within the margin. Agreement between methods doesn't show that they're right.", "quantities": [{"quantity": "the vertical ionisation energy, in eV", "methods_and_checks": ["Single points in PySCF, in a triple-zeta basis with diffuse functions (quadruple zeta for CCSD(T)), on ωB97X-D3(BJ) structures, with a shared spin–orbit shift and, unless the value is vertical, zero-point energy. A member may never have been made. The check that follows covers only the members that are marked as within it. On 24 measured vertical ionisation energies of transition metals' compounds (d⁰ and d¹⁰ halides and oxides, metallocenes and two carbonyls), ωB97M-V is off by a mean of 0.22 eV (2.3%), which passes the limit of 5% that was set beforehand, as do its trends."], "agreement": {"margin": 0.05, "all methods": {"on_each_pair's_order": {"agree": 15, "disagree": 0}}, "PBE0-D3(BJ) against ωB97M-V": {"on_each_pair's_order": {"agree": 15, "disagree": 0}, "mean_difference": 0.0633, "mean_absolute_difference_as_percent_of_the_mean_size": 3.9}, "r²SCAN-D4 against ωB97M-V": {"on_each_pair's_order": {"agree": 15, "disagree": 0}, "mean_difference": 0.0767, "mean_absolute_difference_as_percent_of_the_mean_size": 5.0}, "B2GP-PLYP-D3(BJ) against ωB97M-V": {"on_each_pair's_order": {"agree": 15, "disagree": 0}, "mean_difference": 0.213, "mean_absolute_difference_as_percent_of_the_mean_size": 3.9}, "CCSD(T) against ωB97M-V": {"on_each_pair's_order": {"agree": 6, "disagree": 0}, "mean_difference": 0.085, "mean_absolute_difference_as_percent_of_the_mean_size": 2.3}}}, {"quantity": "the adiabatic ionisation energy, in eV", "methods_and_checks": ["Single points in PySCF, in a triple-zeta basis with diffuse functions (quadruple zeta for CCSD(T)), on ωB97X-D3(BJ) structures, with a shared spin–orbit shift and, unless the value is vertical, zero-point energy. A member may never have been made. Each ion has the lowest form that any start reached. Other isomers weren't searched for, and may lie lower. The check that follows covers only the members that are marked as within it. On 23 measured adiabatic ionisation energies of transition metals' compounds (small oxides, carbonyls, Cp compounds and three monofluorides), ωB97M-V is off by a mean of 0.22 eV (2.9%), which passes the limit of 5% that was set beforehand, as do its trends."], "agreement": {"margin": 0.05, "all methods": {"on_each_pair's_order": {"agree": 15, "disagree": 0}}, "PBE0-D3(BJ) against ωB97M-V": {"on_each_pair's_order": {"agree": 15, "disagree": 0}, "mean_difference": 0.123, "mean_absolute_difference_as_percent_of_the_mean_size": 4.8}, "r²SCAN-D4 against ωB97M-V": {"on_each_pair's_order": {"agree": 15, "disagree": 0}, "mean_difference": 0.183, "mean_absolute_difference_as_percent_of_the_mean_size": 6.4}, "B2GP-PLYP-D3(BJ) against ωB97M-V": {"on_each_pair's_order": {"agree": 15, "disagree": 0}, "mean_difference": 0.273, "mean_absolute_difference_as_percent_of_the_mean_size": 4.8}, "CCSD(T) against ωB97M-V": {"on_each_pair's_order": {"agree": 6, "disagree": 0}, "mean_difference": 0.115, "mean_absolute_difference_as_percent_of_the_mean_size": 2.8}}}, {"quantity": "the adiabatic electron affinity, in eV"}, {"quantity": "the peak of the total cross section for ionisation by electrons, in Å²", "methods_and_checks": ["The binary-encounter-Bethe (BEB) model, on PySCF's Hartree–Fock orbitals with its threshold moved to DFT's ionisation energy, or on G₀W₀'s levels from ωB97X-D3(BJ). Both have core potentials beyond Ne. On 1 measured peak cross section of a transition metal's compound, BEB on Hartree–Fock's levels is off by 0.30 Å² (2.0%), but that is too few to judge."], "agreement": {"BEB on G₀W₀'s levels against BEB on Hartree–Fock's levels": {"on_each_pair's_order": {"agree": 15, "disagree": 0}, "mean_difference": 3.05, "mean_absolute_difference_as_percent_of_the_mean_size": 18.7}}}, {"quantity": "the mean static electronic polarisability, in Å³", "methods_and_checks": ["ωB97M-V without its VV10 term, in PySCF, with all electrons in x2c-TZVPPall and diffuse functions. The polarisability is the electronic part alone, from the dipole in small static fields. The check that follows covers only the members that are marked as within it. On 16 measured polarisabilities (of hydrides, halides, three metallocenes and OsO4), ωB97M-V is off by a mean of 0.31 Å³ (3.6%), which passes the limit of 6% that was set beforehand, as do its trends."]}]}